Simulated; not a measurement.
{"material": "amorphous Si₉₅Al₅ oxynitride with 50% N", "family": "silicate glasses and oxynitrides", "design": {"base": "Si", "second": "Al", "second_percent": 5, "third": null, "third_percent": 0, "fourth": null, "fourth_percent": 0, "nitrogen": 50}, "nominal_atomic_percent": {"Al": 1.94, "N": 30.62, "O": 30.62, "Si": 36.82}, "method": "One cell of this glass, which learned potentials quenched from the melt and DFT then relaxed. One cell's values scatter about the glass's. Springs kept the hot anions from pairing. So fast a quench leaves more disorder than a real glass has, and the composition may really crystallise or unmix. VASP then calculated the cells in r²SCAN+rVV10 at one k-point, without spin. A cell counts as relaxed if no force is over 0.15 eV/Å. A learned potential proposes how the ions follow a strain or a field, and directions in which it slides are pinned. That can leave one cell's modulus a fifth too high. The moduli are Voigt's averages, an upper bound. Neighbours are counted within 1.32 times the cation's usual distance to its three nearest anions, and their means are over the cations. The mean bond length averages each kind of bond's median. The formation energy is from the elements' crystals and molecules, whose runs had their own cutoff and k-meshes, with no correction. The electrons' responses are plain r²SCAN's. The spectrum is of independent electrons on a finer mesh, with the empty bands raised by HSE06's shift. Tauc's line is fitted where α is 30,000 to 200,000 per cm, and no gap is given where it ends well below the cells' lowest transitions. The index is at 633 nm, from ε∞ in a finite field, with that spectrum's dispersion.", "check_against_measurements": {"summary": "Against measurements on dense films and bulk glasses of oxides and oxynitrides, this method's mean error, and its root-mean-square error in a change, were: density 1% low and 5% (45 cases); Young's modulus 18% low and 21% (29 cases); index 1% high and 3% (34 cases); dielectric constant κ 3% low and 37% (76 cases); Tauc gap 13% low and 23% (31 cases, and 1 with no value). Over amorphous materials of all sorts, they were 1% high and 2% for 50 bond lengths, and 1% high and 13% for 53 coordination numbers. No formation energy or thermal conductivity was compared.", "properties": {"density": {"bar": "met", "least_change_taken_as_resolved": "12%"}, "Young's modulus": {"bar": "missed, with an error in a change of 21% (23% among films), against a bar of 11% and 64% for predicting no change", "least_change_taken_as_resolved": "26%"}, "refractive index": {"bar": "missed, with an error in a change of 4.1% among films, against a bar of 3.5% and 19% for predicting no change", "least_change_taken_as_resolved": "7%"}, "dielectric constant κ": {"bar": "missed, with an error in a change of 37% (45% among films), against a bar of 15% and 90% for predicting no change", "least_change_taken_as_resolved": "57%"}, "Tauc gap": {"bar": "missed, with an error in a change of 23%, against a bar of 9% and 39% for predicting no change", "least_change_taken_as_resolved": "26%"}, "mean bond length": {"bar": "missed, with an error in a change of 2.7% among films, against a bar of 2% and 22% for predicting no change", "least_change_taken_as_resolved": "4%"}, "mean coordination number": {"bar": "missed, with an error in a change of 13% (15% among films), against a bar of 10% and 69% for predicting no change", "least_change_taken_as_resolved": "17%"}}}, "atoms_in_the_cell": {"Al": 2, "N": 30, "O": 30, "Si": 36}, "density_g_per_cm3": 2.871, "youngs_modulus_gpa": 177.631, "mean_coordination": 4.026, "mean_bond_length_angstrom": 1.695, "formation_energy_ev_per_atom": -1.899, "bulk_modulus_gpa": 107.638, "shear_modulus_gpa": 72.505, "failures": [], "structure_from_the_learned_potential": {"cubic_cell_side_angstrom": 10.451, "positions_angstrom": {"Al": [[10.097, 6.665, 8.903], [3.817, 3.084, 3.195]], "N": [[1.846, 6.665, 5.301], [8.076, 5.001, 3.048], [7.703, 8.955, 1.229], [7.127, 2.669, 8.448], [5.31, 4.138, 2.725], [7.471, 0.954, 6.171], [9.891, 0.02, 7.389], [0.946, 3.05, 6.232], [10.098, 3.362, 3.492], [6.519, 3.034, 0.381], [0.467, 3.501, 0.735], [3.398, 2.493, 4.95], [7.36, 10.058, 8.872], [6.128, 5.8, 4.604], [5.913, 3.206, 5.999], [0.247, 7.607, 7.44], [5.062, 6.067, 6.758], [0.285, 5.937, 2.399], [8.614, 7.723, 3.622], [8.734, 3.199, 5.596], [2.278, 9.189, 3.578], [10.163, 5.033, 7.634], [4.611, 1.781, 2.116], [5.532, 0.587, 10.183], [0.346, 2.276, 8.808], [9.698, 5.865, 5.21], [7.638, 9.925, 3.855], [8.402, 8.782, 6.39], [0.856, 1.167, 4.609], [7.341, 2.224, 3.219]], "O": [[10.048, 9.97, 2.824], [2.188, 4.321, 8.248], [6.39, 5.502, 9.159], [4.008, 9.675, 8.628], [2.755, 7.345, 1.637], [4.561, 0.961, 6.892], [0.382, 9.102, 5.214], [4.93, 8.864, 2.424], [3.124, 9.1, 6.17], [6.16, 8.341, 5.335], [0.749, 8.592, 1.095], [8.62, 7.43, 9.482], [4.615, 3.747, 8.879], [2.123, 0.846, 7.091], [3.904, 6.327, 9.073], [5.434, 0.925, 4.522], [5.835, 8.11, 8.15], [2.93, 1.973, 0.127], [9.635, 9.733, 10.009], [4.03, 7.449, 4.377], [8.625, 1.675, 0.032], [1.466, 10.162, 9.215], [0.552, 0.936, 0.82], [6.243, 6.68, 1.959], [2.204, 3.591, 2.442], [0.814, 6.418, 10.194], [3.158, 10.06, 1.071], [2.949, 4.597, 0.268], [7.506, 5.024, 6.834], [5.525, 8.343, 10.447]], "Si": [[1.196, 7.011, 1.192], [7.034, 1.551, 9.878], [4.832, 1.933, 5.627], [8.278, 8.911, 10.011], [6.181, 3.883, 9.372], [3.416, 4.802, 9.18], [0.739, 0.729, 8.169], [2.635, 8.058, 4.935], [2.204, 3.263, 0.739], [0.802, 10.012, 3.925], [10.08, 8.929, 6.634], [0.558, 6.45, 6.223], [0.649, 9.901, 0.17], [6.003, 2.767, 1.986], [8.125, 10.236, 7.267], [7.032, 0.907, 4.373], [6.097, 8.22, 1.482], [6.355, 5.439, 2.987], [0.779, 3.672, 7.834], [9.338, 6.187, 3.527], [3.295, 8.84, 2.188], [5.37, 6.588, 8.368], [7.318, 2.535, 6.76], [8.61, 9.193, 2.678], [10.339, 2.573, 4.985], [8.389, 3.468, 3.662], [10.174, 2.119, 0.017], [9.015, 4.83, 6.332], [6.058, 4.905, 6.03], [5.234, 7.036, 5.322], [2.03, 1.867, 5.661], [0.538, 4.208, 2.314], [4.128, 0.94, 0.737], [5.576, 9.464, 9.221], [7.688, 8.55, 4.888], [3.532, 10.211, 7.228]]}}, "structure_relaxed_by_dft": {"cubic_cell_side_angstrom": 10.436, "positions_angstrom": {"Al": [[10.086, 6.653, 8.886], [3.805, 3.104, 3.198]], "N": [[1.87, 6.631, 5.301], [8.063, 4.99, 3.036], [7.696, 8.945, 1.221], [7.122, 2.678, 8.436], [5.302, 4.142, 2.726], [7.451, 0.949, 6.159], [9.878, 0.016, 7.372], [0.939, 3.04, 6.234], [10.079, 3.349, 3.491], [6.502, 3.038, 0.376], [0.466, 3.49, 0.741], [3.387, 2.501, 4.944], [7.354, 10.049, 8.861], [6.141, 5.812, 4.597], [5.904, 3.206, 5.984], [0.27, 7.587, 7.424], [5.053, 6.077, 6.747], [0.292, 5.922, 2.404], [8.601, 7.708, 3.615], [8.71, 3.194, 5.591], [2.282, 9.174, 3.573], [10.129, 5.015, 7.639], [4.58, 1.798, 2.106], [5.529, 0.584, 10.181], [0.345, 2.267, 8.803], [9.689, 5.839, 5.204], [7.626, 9.907, 3.846], [8.401, 8.757, 6.377], [0.854, 1.164, 4.601], [7.32, 2.216, 3.211]], "O": [[10.036, 9.951, 2.817], [2.178, 4.322, 8.242], [6.372, 5.517, 9.157], [3.996, 9.678, 8.634], [2.769, 7.324, 1.632], [4.556, 0.957, 6.882], [0.396, 9.076, 5.203], [4.934, 8.871, 2.41], [3.126, 9.072, 6.169], [6.138, 8.357, 5.331], [0.756, 8.567, 1.101], [8.606, 7.42, 9.456], [4.613, 3.759, 8.846], [2.116, 0.832, 7.083], [3.884, 6.34, 9.062], [5.415, 0.917, 4.511], [5.822, 8.123, 8.125], [2.919, 1.964, 0.1], [9.635, 9.716, 9.994], [4.029, 7.437, 4.346], [8.608, 1.661, 0.052], [1.472, 10.14, 9.205], [0.555, 0.928, 0.834], [6.237, 6.675, 1.953], [2.196, 3.584, 2.44], [0.813, 6.394, 10.179], [3.142, 10.041, 1.064], [2.956, 4.587, 0.273], [7.487, 5.027, 6.832], [5.525, 8.321, 10.421]], "Si": [[1.202, 6.986, 1.195], [7.024, 1.556, 9.862], [4.818, 1.933, 5.615], [8.271, 8.903, 9.99], [6.177, 3.892, 9.358], [3.408, 4.807, 9.168], [0.732, 0.72, 8.166], [2.634, 8.038, 4.923], [2.201, 3.249, 0.73], [0.806, 9.999, 3.918], [10.078, 8.909, 6.625], [0.568, 6.429, 6.207], [0.664, 9.88, 0.18], [5.983, 2.768, 1.981], [8.112, 10.212, 7.251], [7.012, 0.9, 4.363], [6.096, 8.212, 1.474], [6.35, 5.437, 2.981], [0.768, 3.666, 7.832], [9.324, 6.172, 3.525], [3.296, 8.823, 2.185], [5.352, 6.601, 8.356], [7.306, 2.533, 6.747], [8.599, 9.178, 2.672], [10.315, 2.565, 4.987], [8.37, 3.457, 3.644], [10.158, 2.109, 0.027], [8.993, 4.82, 6.333], [6.044, 4.908, 6.018], [5.227, 7.039, 5.307], [2.027, 1.864, 5.657], [0.539, 4.193, 2.318], [4.116, 0.94, 0.732], [5.569, 9.46, 9.209], [7.674, 8.531, 4.881], [3.526, 10.193, 7.222]]}}, "run_times": ["melt and quench on the learned potential PET-MAD-S 1.6 (with VASP's single points, to correct its pressure), 6 runs (98 atoms): 2,689 to 7,415 s each on 4 vCPUs (AMD EPYC, Intel Xeon).", "r²SCAN+rVV10 relaxation in VASP, 6 runs (98 atoms): 260 to 406 s each on 16 vCPUs (AMD EPYC).", "r²SCAN response to a field in VASP, 4 runs (98 atoms): 749 to 1,140 s each on 16 vCPUs (AMD EPYC).", "r²SCAN+rVV10 force constants in VASP, 4 runs (98 atoms): 375 to 517 s each on 16 vCPUs (AMD EPYC).", "r²SCAN+rVV10 elastic constants in VASP, 6 runs (98 atoms): 522 to 880 s each on 16 vCPUs (AMD EPYC, Intel Xeon).", "HSE06 levels in VASP, 4 runs (98 atoms): 90 to 146 s each on 16 vCPUs (AMD EPYC, Intel Xeon).", "r²SCAN optical spectrum in VASP, 4 runs (98 atoms): 305 to 1,321 s each on 16 vCPUs (AMD EPYC, Intel Xeon)."]}